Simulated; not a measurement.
{"formula": "BaMg4AgZn2", "space_group": "R-3m", "property": "Bader charges", "method": {"name": "r²SCAN, with Bader's analysis of the density", "program": "our DFT code", "known_error": "In our tests on over 100 crystals, our DFT code's and VASP's mean charges of an element differed by 0.01 e in the median, and by about 0.3 e at most, in perchlorates, where our DFT code's match a calculation with all the electrons."}, "notes": ["Sites are numbered by element in the order of the structure's list, and are given only where an element's atoms differ by 0.05 e or more.", "A Bader charge is not an oxidation state: in a salt it's usually smaller, and in an alloy it also counts how the atoms share the space.", "Our own script averages the atoms' charges, and gives any maximum of the density on a bond between two like atoms of a non-metal or metalloid to those atoms.", "Electrons between the atoms, as in an electride, count as an atom's unless the density has a maximum there."], "structure": {"cell": {"a": 4.671, "c": 30.838}, "sites": [["Ba", "3a", 0, 0, 0], ["Mg", "6c", 0, 0, 0.1367], ["Mg", "6c", 0, 0, 0.4134], ["Ag", "3b", 0, 0, 0.5], ["Zn", "6c", 0, 0, 0.2392]], "relaxed_in": "r²SCAN", "starting_structure": "a calculated one from the Alexandria database"}, "values": {"mean_charges_e": {"Ba": 1.08, "Mg": 1.21, "Ag": -2.29, "Zn": -1.81}, "charges_of_unlike_sites_e": {"Mg1": 1.46, "Mg2": 0.95}, "mean_basin_volumes_Å3": {"Ba": 34.4, "Mg": 11.5, "Ag": 36.6, "Zn": 38.6}}, "ground_state": {"method": "r²SCAN", "program": "our DFT code", "energy_above_hull_meV_per_atom": 93, "magnetic_order": "none"}, "run_times": {"this_property": ["Our DFT code, r²SCAN single point with Bader charges (8 atoms, 578 k-points): 27 s on 4 vCPUs (AMD EPYC)."]}}